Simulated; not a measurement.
{"formula": "ZnInAlO4", "space_group": "Cmcm", "property": "Seebeck coefficient against doping and temperature", "of": {"carriers": "electrons"}, "method": {"name": "Boltzmann equation at a constant relaxation time, on r²SCAN's bands with spin–orbit coupling", "program": "The DFT code and BoltzTraP2 26.3.1"}, "notes": ["BoltzTraP2 interpolated the bands from 195 k-points that symmetry leaves distinct, and misses further points near the edges by about 1 meV.", "Each mass is that of one parabolic band with as many electrons and the same conductivity or Seebeck coefficient.", "The values without an axis are for grains of all orientations side by side.", "While one sign of carrier conducts, the coefficient depends on how the relaxation time changes with energy, and not on its length. The second set of values has scattering in proportion to the density of states, which in doped crystals missed measurements by more, nearly always falling short, and sometimes had the wrong sign.", "The highest power factor is sought among the dopings of 10¹⁷ to 10²¹ per cm³ that give the coefficient the carriers' own sign, and leave the Fermi level within 0.5 eV of the gap.", "Doping only moves the Fermi level in the static crystal's bands, which is crude at 10²¹ per cm³. Phonon drag and polarons are left out, and whether the crystal can be so doped or so heated isn't calculated.", "The remaining notes are on the crystal's structure and ground state.", "The gap of an oxide of Zn, Cd, In or tetravalent Sn in r²SCAN is often half the real one."], "caution": "Some of these results are doubtful; see the notes after them.", "values": {"net_doping_per_cm3": [1e+18, 1e+19, 1e+20, 1e+21], "seebeck_coefficient_microvolt_per_K": {"300 K": [-332, -151, -41, null], "600 K": [-422, -230, -80, null], "900 K": [-476, -281, -113, null]}, "seebeck_coefficient_with_scattering_by_density_of_states_microvolt_per_K": {"300 K": [-284, -113, -23, null], "600 K": [-373, -185, -48, null], "900 K": [-425, -232, -74, null]}, "seebeck_coefficient_by_axis_microvolt_per_K": {"a": {"300 K": [-332, -151, -41, null], "600 K": [-422, -230, -79, null], "900 K": [-476, -281, -113, null]}, "b": {"300 K": [-332, -151, -41, null], "600 K": [-422, -230, -80, null], "900 K": [-476, -282, -113, null]}, "c": {"300 K": [-332, -151, -41, null], "600 K": [-422, -231, -80, null], "900 K": [-476, -282, -114, null]}}, "conductivity_over_relaxation_time_1e18_per_ohm_m_s": {"300 K": [0.097, 0.96, 8.7, null], "600 K": [0.094, 0.93, 8.6, null], "900 K": [0.091, 0.9, 8.5, null]}, "conductivity_over_relaxation_time_by_axis_1e18_per_ohm_m_s": {"a": {"300 K": [0.095, 0.94, 8.5, null], "600 K": [0.092, 0.91, 8.4, null], "900 K": [0.089, 0.88, 8.3, null]}, "b": {"300 K": [0.099, 0.98, 8.9, null], "600 K": [0.096, 0.95, 8.8, null], "900 K": [0.093, 0.92, 8.7, null]}, "c": {"300 K": [0.097, 0.95, 8.8, null], "600 K": [0.094, 0.93, 8.6, null], "900 K": [0.091, 0.9, 8.5, null]}}, "fermi_level_above_the_conduction_band_bottom_eV": {"300 K": [-0.03, 0.05, 0.26, null], "600 K": [-0.12, 0.01, 0.25, null], "900 K": [-0.23, -0.04, 0.23, null]}, "conductivity_mass_in_electron_masses": {"300 K": [0.29, 0.29, 0.32, null], "600 K": [0.3, 0.3, 0.33, null], "900 K": [0.31, 0.31, 0.33, null]}, "seebeck_mass_in_electron_masses": {"300 K": [0.28, 0.29, 0.3, null], "600 K": [0.29, 0.29, 0.3, null], "900 K": [0.29, 0.29, 0.3, null]}, "highest_power_factor_over_relaxation_time_1e10_W_per_m_K2_s": {"300 K": 2.2, "600 K": 6.1, "900 K": 11}, "doping_at_that_power_factor_per_cm3": {"300 K": 1e+19, "600 K": 4e+19, "900 K": 7e+19}, "seebeck_coefficient_at_that_power_factor_microvolt_per_K": {"300 K": -133, "600 K": -133, "900 K": -134}, "gap_of_these_bands_eV": 2.23}, "structure": {"cell": {"a": 5.771, "b": 8.797, "c": 6.348}, "sites": [["Zn", "4c", 0, 0.3353, 0.25], ["In", "4a", 0, 0, 0], ["Al", "4c", 0, 0.6494, 0.25], ["O", "8f", 0, 0.2409, 0.5213], ["O", "8g", 0.2355, 0.5143, 0.25]], "relaxed_in": "r²SCAN", "starting_structure": "a calculated one from the Alexandria database"}, "ground_state": {"method": "r²SCAN", "program": "dft", "energy_above_hull_meV_per_atom": 92, "magnetic_order": "none"}, "notes_on_the_results": {"notes": ["The bands have a gap of 2.23 eV, against a gap of 2.22 eV without spin–orbit coupling.", "Within 0.3 eV of their bottom, the conduction bands have minima at Γ (one valley).", "A null Seebeck coefficient at one doping is where the Fermi level would lie over 0.5 eV beyond the gap, which wasn't calculated."], "on_the_method": {"known_error": "In our only tests with gaps over 1 eV in r²SCAN, on three oxides and TiCoSb, whose gaps reach 2.2 eV, it fell short of all 14 measured coefficients, typically by a third."}}, "run_times": {"this_property": ["r²SCAN+SOC single point with band energies, 3 runs (14 atoms, 60 k-points): from 9 s (bands at 29 k-points) to 22 s (bands at 154 k-points) on 16 vCPUs (AMD EPYC), summing to 44 s.", "BoltzTraP2, band interpolation and Boltzmann transport (14 atoms, 7 bands, 195 irreducible k-points): 5 s on 4 vCPUs (AMD EPYC).", "BoltzTraP2, band interpolation and search for valleys (14 atoms, 7 bands, 195 irreducible k-points): 2 s on 4 vCPUs (AMD EPYC).", "Together these used 12 vCPU-minutes."]}}